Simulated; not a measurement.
{"formula": "In5BrCl4", "space_group": "I4/m", "property": "refractive index and optical absorption", "method": {"name": "r²SCAN+rVV10 by independent particles, moved to HSE06's gap, without excitons, local fields, phonons or spin–orbit coupling", "program": "dft", "known_error": "In our tests on 54 crystals with direct gaps over 1.2 eV, it missed the refractive index measured below the gap by 3% on average, while Abbe numbers were about a quarter too high, and absorption near the edge was often only half the measured."}, "notes": ["The onsets share the error of HSE06's gap. In our tests on 31 oxides and halides of Zn, Cd, Ga, In, Ge, Sn or Sb, HSE06's gap was nearly always narrower than the measured one, by 0.55 eV on average.", "Coordinates of k are in the reciprocal axes of the conventional cell.", "The remaining notes are on the crystal's structure and ground state.", "The gap of a halide in r²SCAN+rVV10 is typically 25 to 35% too narrow, by our tests."], "caution": "Some of these results are doubtful; see the notes after them.", "structure": {"cell": {"a": 10.121, "c": 6.221}, "sites": [["In", "2a", 0, 0, 0], ["In", "8h", 0.1807, 0.4014, 0], ["Br", "2b", 0, 0, 0.5], ["Cl", "8h", 0.1381, 0.7276, 0]], "relaxed_in": "r²SCAN+rVV10", "starting_structure": "a calculated one from the Alexandria database"}, "values": {"refractive_index_at_long_wavelengths": 2.36, "electronic_permittivity": 5.58, "refractive_index_at_589_nm": 2.64, "refractive_index_at_589_nm_by_polarisation": {"across c": 2.6, "along c": 2.71}, "birefringence_at_long_wavelengths": 0.033, "birefringence_at_589_nm": 0.106, "abbe_number": null, "onset_of_direct_absorption_at_1_per_μm_eV": 1.77, "onset_above_band_gap_eV": 0.02, "onset_of_direct_absorption_at_10_per_μm_eV": 2.87, "direct_absorption_at_589_nm_per_μm": 4.6, "efficiency_of_an_ideal_solar_cell_0.5_μm_thick_by_direct_absorption_percent": 26.7}, "ground_state": {"method": "r²SCAN+rVV10", "program": "dft", "energy_above_hull_meV_per_atom": 85, "magnetic_order": "none"}, "notes_on_the_results": {"notes": ["Every transition is moved up by 0.41 eV, which makes the least direct gap 1.76 eV, as in HSE06. That is also its band gap.", "The transition across r²SCAN+rVV10's least direct gap, at the zone-boundary point k = (0.5, 0, 0.5), is weak: its Kane energy 2|p|²/m is 0.74 eV, as a mean over polarisations (0.62 across c and 0.99 along c). The first transition at that point whose mean Kane energy is 1 eV or more lies 0.95 eV higher.", "The polarisations' onsets lie close together: their spread, from where one reaches 1 per μm to where all do, is 0.02 eV.", "Up to 9 eV, the mean ε₂, smoothed by 0.1 eV, has peaks of 1.1 at 2.2 eV, 6.1 at 4.2 eV, 7.8 at 5.9 eV and 3.8 at 7.8 eV.", "Light of 589 nm lies above the direct gap, so the index there is the real part of a complex one, which we haven't tested and which can change fast with the wavelength. The mean index rises by 0.0667 from 656 to 486 nm, for an Abbe number of 24.5, which doesn't count, since the crystal absorbs at or near those wavelengths.", "Sunlight (AM1.5G) offers 20.9 mA/cm² above the band gap of 1.76 eV, of which a film 500 nm thick on a mirror, with no reflection at its front, absorbs 19.9. With only the radiative loss of a perfect absorber with that gap, a film's efficiency would be 26.7%."]}, "run_times": {"this_property": ["HSE06 single point with band energies (10 atoms, 45 k-points, bands at 3 k-points): 19 s on 16 vCPUs (Intel Xeon).", "r²SCAN+rVV10 single point with independent-particle optics (10 atoms, 48 k-points, 12-point k-mesh for the optics, 106 bands, k·p interpolation between the k-points): 43 s on 4 vCPUs (Intel Xeon).", "r²SCAN+rVV10 single point with independent-particle optics (10 atoms, 48 k-points, 1 k-point for the optics, 17 empty bands): 22 s on 4 vCPUs (Intel Xeon).", "Together these used 9.4 vCPU-minutes."]}}